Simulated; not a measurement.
{"series": "HfO2 with n uncompensated anion vacancies, in a cell of 32 formula units, as a (001) film at +2% strain", "what_changes": "the number n", "about": "These values are gathered from the members' own records, and the series may have further members that aren't given here. A pair of members is compared in the methods that have both. The methods disagree on it if two put it in opposite orders, each by more than any stated margin, and it's otherwise too close to tell if one is within that margin. Signs are counted likewise. A percentage is null where the mean size is within the margin. Agreement between methods doesn't show that they're right.", "quantities": [{"quantity": "the monoclinic (P2₁/c) phase's energy over that of the polar phase in the film's named orientation, in meV per formula unit", "methods_and_checks": ["DFT, from structures that the learned potential PET-MAD proposed. Each semilocal functional has its own relaxations, and any other method is a single point on those of r²SCAN+rVV10. A film is a bulk cell, strained from its own composition's stress-free polar phase. This phase takes its lowest orientation on that plane in r²SCAN+rVV10, while the polar one that it's set against isn't turned. The other methods mostly keep that orientation, which needn't be their lowest. The nearest checks against measurements follow, for r²SCAN+rVV10. The tetragonal phase's energy over the monoclinic's at 0 K, against the heats of that change in hot HfO2 and ZrO2: 28% too high on 2 values (mark 30%); the change is 98% off. This missed our marks. Whether the dopants with which one lab found a high remanent polarisation (Y, La, Sr, Ba, Nd, Sm and Er) favour polar over monoclinic HfO2, at 6.25%, more than those with a low one (Al, Ga, In, Mg, Co and Ni): 42 of 42 pairs go the right way. This met our marks. The order within either group wasn't tested. Which way HfO2's phases move with more Y, Sr, Ba, Mg or Ce, against experiment: 5 of 6 go the right way. This met our marks. The wrong one is Mg's."], "members": [{"member": "n = 0 (Hf32O64)", "r²SCAN+rVV10": -77.5, "r²SCAN": -95.2, "PBEsol": -92.9, "LDA": -82.9, "HSE06": -94.9, "RPA@r²SCAN": -79.7}, {"member": "n = 1 (Hf32O63)", "r²SCAN+rVV10": -70.4, "r²SCAN": -88.8, "PBEsol": -86.3, "LDA": -75.6, "HSE06": -89.2}, {"member": "n = 2 (Hf32O62)", "r²SCAN+rVV10": -66.5, "r²SCAN": -84.9, "PBEsol": -81.6, "LDA": -72.3, "HSE06": -85.3}], "agreement": {"margin": 2.0, "all methods": {"on_each_member's_sign": {"agree": 3, "disagree": 0}, "on_each_pair's_order": {"agree": 3, "disagree": 0}}, "r²SCAN against r²SCAN+rVV10": {"on_each_member's_sign": {"agree": 3, "disagree": 0}, "on_each_pair's_order": {"agree": 3, "disagree": 0}, "mean_difference": -18.2, "mean_absolute_difference_as_percent_of_the_mean_size": 25.4, "mean_absolute_difference_in_changes_between_members_as_percent_of_their_mean_size": 6.4}, "PBEsol against r²SCAN+rVV10": {"on_each_member's_sign": {"agree": 3, "disagree": 0}, "on_each_pair's_order": {"agree": 3, "disagree": 0}, "mean_difference": -15.5, "mean_absolute_difference_as_percent_of_the_mean_size": 21.6, "mean_absolute_difference_in_changes_between_members_as_percent_of_their_mean_size": 7.3}, "LDA against r²SCAN+rVV10": {"on_each_member's_sign": {"agree": 3, "disagree": 0}, "on_each_pair's_order": {"agree": 3, "disagree": 0}, "mean_difference": -5.47, "mean_absolute_difference_as_percent_of_the_mean_size": 7.6, "mean_absolute_difference_in_changes_between_members_as_percent_of_their_mean_size": 5.5}, "HSE06 against r²SCAN+rVV10": {"on_each_member's_sign": {"agree": 3, "disagree": 0}, "on_each_pair's_order": {"agree": 3, "disagree": 0}, "mean_difference": -18.3, "mean_absolute_difference_as_percent_of_the_mean_size": 25.7, "mean_absolute_difference_in_changes_between_members_as_percent_of_their_mean_size": 12.7}}}, {"quantity": "the best-oriented polar phase's energy over that of the polar phase in the film's named orientation, in meV per formula unit", "methods_and_checks": ["DFT, from structures that the learned potential PET-MAD proposed. Each semilocal functional has its own relaxations, and any other method is a single point on those of r²SCAN+rVV10. A film is a bulk cell, strained from its own composition's stress-free polar phase. This phase takes its lowest orientation on that plane in r²SCAN+rVV10, while the polar one that it's set against isn't turned. The other methods mostly keep that orientation, which needn't be their lowest. The nearest checks against measurements follow, for r²SCAN+rVV10. The tetragonal phase's energy over the monoclinic's at 0 K, against the heats of that change in hot HfO2 and ZrO2: 28% too high on 2 values (mark 30%); the change is 98% off. This missed our marks. Whether the dopants with which one lab found a high remanent polarisation (Y, La, Sr, Ba, Nd, Sm and Er) favour polar over monoclinic HfO2, at 6.25%, more than those with a low one (Al, Ga, In, Mg, Co and Ni): 42 of 42 pairs go the right way. This met our marks. The order within either group wasn't tested. Which way HfO2's phases move with more Y, Sr, Ba, Mg or Ce, against experiment: 5 of 6 go the right way. This met our marks. The wrong one is Mg's."], "members": [{"member": "n = 0 (Hf32O64)", "r²SCAN+rVV10": -13.2, "r²SCAN": -13.3, "PBEsol": -11.8, "LDA": -11.4, "HSE06": -10.2, "RPA@r²SCAN": -13.4}, {"member": "n = 1 (Hf32O63)", "r²SCAN+rVV10": -10.9, "r²SCAN": -11.4, "PBEsol": -9.7, "LDA": -8.9, "HSE06": -9.0}, {"member": "n = 2 (Hf32O62)", "r²SCAN+rVV10": -8.6, "r²SCAN": -9.3, "PBEsol": -7.5, "LDA": -6.3, "HSE06": -7.5}], "agreement": {"margin": 2.0, "all methods": {"on_each_member's_sign": {"agree": 3, "disagree": 0}, "on_each_pair's_order": {"agree": 1, "disagree": 0, "too_close_to_tell": 2}}, "r²SCAN against r²SCAN+rVV10": {"on_each_member's_sign": {"agree": 3, "disagree": 0}, "on_each_pair's_order": {"agree": 2, "disagree": 0, "too_close_to_tell": 1}, "mean_difference": -0.433, "mean_absolute_difference_as_percent_of_the_mean_size": 4.0, "mean_absolute_difference_in_changes_between_members_as_percent_of_their_mean_size": 13.0}, "PBEsol against r²SCAN+rVV10": {"on_each_member's_sign": {"agree": 3, "disagree": 0}, "on_each_pair's_order": {"agree": 3, "disagree": 0}, "mean_difference": 1.23, "mean_absolute_difference_as_percent_of_the_mean_size": 11.3, "mean_absolute_difference_in_changes_between_members_as_percent_of_their_mean_size": 6.5}, "LDA against r²SCAN+rVV10": {"on_each_member's_sign": {"agree": 3, "disagree": 0}, "on_each_pair's_order": {"agree": 3, "disagree": 0}, "mean_difference": 2.03, "mean_absolute_difference_as_percent_of_the_mean_size": 18.7, "mean_absolute_difference_in_changes_between_members_as_percent_of_their_mean_size": 10.9}, "HSE06 against r²SCAN+rVV10": {"on_each_member's_sign": {"agree": 3, "disagree": 0}, "on_each_pair's_order": {"agree": 1, "disagree": 0, "too_close_to_tell": 2}, "mean_difference": 2.0, "mean_absolute_difference_as_percent_of_the_mean_size": 18.3, "mean_absolute_difference_in_changes_between_members_as_percent_of_their_mean_size": 41.3}}}, {"quantity": "the polar phase's gap, in eV", "methods_and_checks": ["DFT, from structures that the learned potential PET-MAD proposed. Each semilocal functional has its own relaxations, and any other method is a single point on those of r²SCAN+rVV10. A film is a bulk cell, strained from its own composition's stress-free polar phase. The gap counts a defect's level. The nearest checks against measurements follow. The HSE06 gap, against a film of Hf0.5Zr0.5O2: 6% too high on 1 value (mark 10%). This met our marks."], "members": [{"member": "n = 0 (Hf32O64)", "r²SCAN+rVV10": 4.97, "r²SCAN": 5.01, "PBEsol": 4.39, "LDA": 4.36, "HSE06": 6.14, "G₀W₀@r²SCAN": 6.44}, {"member": "n = 1 (Hf32O63)", "r²SCAN+rVV10": 1.99, "r²SCAN": 1.98, "PBEsol": 1.64, "LDA": 1.59, "HSE06": 2.64}, {"member": "n = 2 (Hf32O62)", "r²SCAN+rVV10": 1.52, "r²SCAN": 1.52, "PBEsol": 1.24, "LDA": 1.21, "HSE06": 2.09}], "agreement": {"margin": 0.03, "all methods": {"on_each_member's_sign": {"agree": 3, "disagree": 0}, "on_each_pair's_order": {"agree": 3, "disagree": 0}}, "r²SCAN against r²SCAN+rVV10": {"on_each_member's_sign": {"agree": 3, "disagree": 0}, "on_each_pair's_order": {"agree": 3, "disagree": 0}, "mean_difference": 0.01, "mean_absolute_difference_as_percent_of_the_mean_size": 0.6, "mean_absolute_difference_in_changes_between_members_as_percent_of_their_mean_size": 1.4}, "PBEsol against r²SCAN+rVV10": {"on_each_member's_sign": {"agree": 3, "disagree": 0}, "on_each_pair's_order": {"agree": 3, "disagree": 0}, "mean_difference": -0.403, "mean_absolute_difference_as_percent_of_the_mean_size": 14.3, "mean_absolute_difference_in_changes_between_members_as_percent_of_their_mean_size": 8.7}, "LDA against r²SCAN+rVV10": {"on_each_member's_sign": {"agree": 3, "disagree": 0}, "on_each_pair's_order": {"agree": 3, "disagree": 0}, "mean_difference": -0.44, "mean_absolute_difference_as_percent_of_the_mean_size": 15.6, "mean_absolute_difference_in_changes_between_members_as_percent_of_their_mean_size": 8.7}, "HSE06 against r²SCAN+rVV10": {"on_each_member's_sign": {"agree": 3, "disagree": 0}, "on_each_pair's_order": {"agree": 3, "disagree": 0}, "mean_difference": 0.797, "mean_absolute_difference_as_percent_of_the_mean_size": 28.2, "mean_absolute_difference_in_changes_between_members_as_percent_of_their_mean_size": 17.4}}}, {"quantity": "the barrier to uniform reversal across the cation planes, in meV per formula unit", "methods_and_checks": ["DFT, from structures that the learned potential PET-MAD proposed. Each semilocal functional has its own relaxations, and any other method is a single point on those of r²SCAN+rVV10. A film is a bulk cell, strained from its own composition's stress-free polar phase. A barrier is its top over the starting state, so it leaves out the larger climb from any lower structure on the way. Barriers have no measured values. The nearest checks against measurements follow, for r²SCAN+rVV10. The steepest slope of a uniform reversal's energy against its polarisation, on the route where it's least, against the coercive fields along c of (111) HfO2 films with Ce, Y or Zr: 7.7 times as large on 5 values (mark 50%). This missed our marks. Films switch by nuclei and moving walls."], "members": [{"member": "n = 0 (Hf32O64)", "r²SCAN+rVV10": 169.7, "r²SCAN": 190.6, "PBEsol": 171.2, "LDA": 158.1, "HSE06": 208.5, "RPA@r²SCAN": 174.3}, {"member": "n = 1 (Hf32O63)", "r²SCAN+rVV10": 156.8, "r²SCAN": 178.4, "PBEsol": 157.2, "LDA": 142.1, "HSE06": 196.8}, {"member": "n = 2 (Hf32O62)", "r²SCAN+rVV10": 140.8, "r²SCAN": 163.1, "PBEsol": 140.2, "LDA": 122.9, "HSE06": 182.5}], "agreement": {"margin": 2.0, "all methods": {"on_each_member's_sign": {"agree": 3, "disagree": 0}, "on_each_pair's_order": {"agree": 3, "disagree": 0}}, "r²SCAN against r²SCAN+rVV10": {"on_each_member's_sign": {"agree": 3, "disagree": 0}, "on_each_pair's_order": {"agree": 3, "disagree": 0}, "mean_difference": 21.6, "mean_absolute_difference_as_percent_of_the_mean_size": 13.9, "mean_absolute_difference_in_changes_between_members_as_percent_of_their_mean_size": 4.8}, "PBEsol against r²SCAN+rVV10": {"on_each_member's_sign": {"agree": 3, "disagree": 0}, "on_each_pair's_order": {"agree": 3, "disagree": 0}, "mean_difference": 0.433, "mean_absolute_difference_as_percent_of_the_mean_size": 0.5, "mean_absolute_difference_in_changes_between_members_as_percent_of_their_mean_size": 7.3}, "LDA against r²SCAN+rVV10": {"on_each_member's_sign": {"agree": 3, "disagree": 0}, "on_each_pair's_order": {"agree": 3, "disagree": 0}, "mean_difference": -14.7, "mean_absolute_difference_as_percent_of_the_mean_size": 9.5, "mean_absolute_difference_in_changes_between_members_as_percent_of_their_mean_size": 21.8}, "HSE06 against r²SCAN+rVV10": {"on_each_member's_sign": {"agree": 3, "disagree": 0}, "on_each_pair's_order": {"agree": 3, "disagree": 0}, "mean_difference": 40.2, "mean_absolute_difference_as_percent_of_the_mean_size": 25.8, "mean_absolute_difference_in_changes_between_members_as_percent_of_their_mean_size": 10.0}}}, {"quantity": "the barrier on the lowest free path found, in meV per formula unit", "methods_and_checks": ["DFT, from structures that the learned potential PET-MAD proposed. Each semilocal functional has its own relaxations, and any other method is a single point on those of r²SCAN+rVV10. A film is a bulk cell, strained from its own composition's stress-free polar phase. A barrier is its top over the starting state, so it leaves out the larger climb from any lower structure on the way. On a free path the rows of atoms needn't reverse in step, so its barrier depends on the cell's size. The main method is r²SCAN+rVV10. The other methods have only the saddle that is highest in the main one. Barriers have no measured values. The nearest checks against measurements follow, for r²SCAN+rVV10. The steepest slope of a uniform reversal's energy against its polarisation, on the route where it's least, against the coercive fields along c of (111) HfO2 films with Ce, Y or Zr: 7.7 times as large on 5 values (mark 50%). This missed our marks. Films switch by nuclei and moving walls."], "members": [{"member": "n = 0 (Hf32O64)", "note": "Its rows are in step at its top. Its own record lists a doubt. In PET-MAD the free path passes through a structure 68 meV per formula unit below both polar states. The barrier that is given counts from the start, and the climb out of that structure is larger. On the free path HSE06 has only a point at the r²SCAN+rVV10 top, and is much lower there. Its own top may lie elsewhere on that path and be higher.", "r²SCAN+rVV10": 30.8, "r²SCAN": 17.7, "PBEsol": 26.7, "LDA": 43.5, "HSE06": 16.4}, {"member": "n = 1 (Hf32O63)", "note": "Its rows are in step at its top. Its own record lists a doubt. In LDA no saddle was found near the free path's top, so it has no value there. In PET-MAD the free path passes through a structure 83 meV per formula unit below both polar states. The barrier that is given counts from the start, and the climb out of that structure is larger. The free path's top lies at 0.49 eV a cell in PET-MAD and 0.96 in r²SCAN+rVV10, where an atom has moved 0.14 Å from the path. So the search is a poor guide here, and it wasn't tested that this saddle still joins the two states.", "r²SCAN+rVV10": 30.0, "r²SCAN": 23.1, "PBEsol": 27.5, "HSE06": 22.3}, {"member": "n = 2 (Hf32O62)", "note": "Its rows are in step at its top. Its own record lists a doubt. In PET-MAD the free path passes through a structure 84 meV per formula unit below both polar states. The barrier that is given counts from the start, and the climb out of that structure is larger. The free path's top lies at 0.51 eV a cell in PET-MAD and 1.11 in r²SCAN+rVV10, where an atom has moved 0.19 Å from the path. So the search is a poor guide here, and it wasn't tested that this saddle still joins the two states.", "r²SCAN+rVV10": 34.7, "r²SCAN": 26.8, "PBEsol": 30.3, "LDA": 39.4, "HSE06": 24.7}], "agreement": {"margin": 2.0, "all methods": {"on_each_member's_sign": {"agree": 3, "disagree": 0}, "on_each_pair's_order": {"agree": 1, "disagree": 1, "too_close_to_tell": 1}}, "r²SCAN against r²SCAN+rVV10": {"on_each_member's_sign": {"agree": 3, "disagree": 0}, "on_each_pair's_order": {"agree": 2, "disagree": 0, "too_close_to_tell": 1}, "mean_difference": -9.3, "mean_absolute_difference_as_percent_of_the_mean_size": 29.2, "mean_absolute_difference_in_changes_between_members_as_percent_of_their_mean_size": 131.9}, "PBEsol against r²SCAN+rVV10": {"on_each_member's_sign": {"agree": 3, "disagree": 0}, "on_each_pair's_order": {"agree": 2, "disagree": 0, "too_close_to_tell": 1}, "mean_difference": -3.67, "mean_absolute_difference_as_percent_of_the_mean_size": 11.5, "mean_absolute_difference_in_changes_between_members_as_percent_of_their_mean_size": 40.4}, "HSE06 against r²SCAN+rVV10": {"on_each_member's_sign": {"agree": 3, "disagree": 0}, "on_each_pair's_order": {"agree": 2, "disagree": 0, "too_close_to_tell": 1}, "mean_difference": -10.7, "mean_absolute_difference_as_percent_of_the_mean_size": 33.6, "mean_absolute_difference_in_changes_between_members_as_percent_of_their_mean_size": 142.6}, "LDA against r²SCAN+rVV10": {"on_each_member's_sign": {"agree": 2, "disagree": 0}, "on_each_pair's_order": {"agree": 0, "disagree": 1}, "mean_difference": 8.7, "mean_absolute_difference_as_percent_of_the_mean_size": 26.6, "mean_absolute_difference_in_changes_between_members_as_percent_of_their_mean_size": 205.1}}}, {"quantity": "the polarisation that reverses by the tetragonal structure, in μC/cm²", "methods_and_checks": ["DFT, from structures that the learned potential PET-MAD proposed. Each semilocal functional has its own relaxations, and any other method is a single point on those of r²SCAN+rVV10. A film is a bulk cell, strained from its own composition's stress-free polar phase. The nearest checks against measurements follow, for r²SCAN+rVV10. The polarisation by the tetragonal route, against spontaneous ones inferred from Y-doped HfO2 films: 12% off on 3 values (mark 20%). This met our marks. That polarisation, against √3 times the remanent one of (111) HfO2 films with Ce, Y or Zr: 2.1 times as large on 5 values (mark 20%); the changes are 46% off; 2 of 2 go the right way. This missed our marks. A remanent value counts only the part of a film that is polar and switches."], "members": [{"member": "n = 0 (Hf32O64)", "r²SCAN+rVV10": 46.4, "r²SCAN": 43.9, "PBEsol": 47.1, "LDA": 50.6}, {"member": "n = 1 (Hf32O63)", "r²SCAN+rVV10": 47.7, "r²SCAN": 44.8, "PBEsol": 48.3, "LDA": 51.9}, {"member": "n = 2 (Hf32O62)", "r²SCAN+rVV10": 48.8, "r²SCAN": 45.8, "PBEsol": 49.4, "LDA": 53.1}], "agreement": {"margin": 0.3, "all methods": {"on_each_member's_sign": {"agree": 3, "disagree": 0}, "on_each_pair's_order": {"agree": 3, "disagree": 0}}, "r²SCAN against r²SCAN+rVV10": {"on_each_member's_sign": {"agree": 3, "disagree": 0}, "on_each_pair's_order": {"agree": 3, "disagree": 0}, "mean_difference": -2.8, "mean_absolute_difference_as_percent_of_the_mean_size": 5.9, "mean_absolute_difference_in_changes_between_members_as_percent_of_their_mean_size": 20.8}, "PBEsol against r²SCAN+rVV10": {"on_each_member's_sign": {"agree": 3, "disagree": 0}, "on_each_pair's_order": {"agree": 3, "disagree": 0}, "mean_difference": 0.633, "mean_absolute_difference_as_percent_of_the_mean_size": 1.3, "mean_absolute_difference_in_changes_between_members_as_percent_of_their_mean_size": 4.2}, "LDA against r²SCAN+rVV10": {"on_each_member's_sign": {"agree": 3, "disagree": 0}, "on_each_pair's_order": {"agree": 3, "disagree": 0}, "mean_difference": 4.23, "mean_absolute_difference_as_percent_of_the_mean_size": 8.9, "mean_absolute_difference_in_changes_between_members_as_percent_of_their_mean_size": 4.2}}}, {"quantity": "the polarisation that reverses across the cation planes, in μC/cm²", "methods_and_checks": ["DFT, from structures that the learned potential PET-MAD proposed. Each semilocal functional has its own relaxations, and any other method is a single point on those of r²SCAN+rVV10. A film is a bulk cell, strained from its own composition's stress-free polar phase. The nearest checks against measurements follow, for r²SCAN+rVV10. The polarisation by the tetragonal route, against spontaneous ones inferred from Y-doped HfO2 films: 12% off on 3 values (mark 20%). This met our marks. That polarisation, against √3 times the remanent one of (111) HfO2 films with Ce, Y or Zr: 2.1 times as large on 5 values (mark 20%); the changes are 46% off; 2 of 2 go the right way. This missed our marks. A remanent value counts only the part of a film that is polar and switches."], "members": [{"member": "n = 0 (Hf32O64)", "r²SCAN+rVV10": 70.9, "r²SCAN": 72.8, "PBEsol": 70.3, "LDA": 68.8}, {"member": "n = 1 (Hf32O63)", "r²SCAN+rVV10": 69.7, "r²SCAN": 72.0, "PBEsol": 69.1, "LDA": 67.5}, {"member": "n = 2 (Hf32O62)", "r²SCAN+rVV10": 68.6, "r²SCAN": 70.9, "PBEsol": 68.1, "LDA": 66.4}], "agreement": {"margin": 0.3, "all methods": {"on_each_member's_sign": {"agree": 3, "disagree": 0}, "on_each_pair's_order": {"agree": 3, "disagree": 0}}, "r²SCAN against r²SCAN+rVV10": {"on_each_member's_sign": {"agree": 3, "disagree": 0}, "on_each_pair's_order": {"agree": 3, "disagree": 0}, "mean_difference": 2.17, "mean_absolute_difference_as_percent_of_the_mean_size": 3.1, "mean_absolute_difference_in_changes_between_members_as_percent_of_their_mean_size": 17.4}, "PBEsol against r²SCAN+rVV10": {"on_each_member's_sign": {"agree": 3, "disagree": 0}, "on_each_pair's_order": {"agree": 3, "disagree": 0}, "mean_difference": -0.567, "mean_absolute_difference_as_percent_of_the_mean_size": 0.8, "mean_absolute_difference_in_changes_between_members_as_percent_of_their_mean_size": 4.3}, "LDA against r²SCAN+rVV10": {"on_each_member's_sign": {"agree": 3, "disagree": 0}, "on_each_pair's_order": {"agree": 3, "disagree": 0}, "mean_difference": -2.17, "mean_absolute_difference_as_percent_of_the_mean_size": 3.1, "mean_absolute_difference_in_changes_between_members_as_percent_of_their_mean_size": 4.3}}}]}